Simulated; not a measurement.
{"formula": "Mn5Ge2", "space_group": "Ibam", "property": "lattice thermal conductivity", "of": {"temperature_K": 300}, "method": {"name": "the phonons' Boltzmann equation with three-phonon, four-phonon and isotope scattering but none by electrons or spins, and wave-like tunnelling between branches, on forces from r²SCAN", "program": "The DFT code, phono3py 4.13 and FourPhonon 1.3, with our own scripts for the force constants", "known_error": "In our test on six metals, against the lattice's part in published calculations that have the electrons' scattering, three came within 15% and three were about 2 to 4 times too high, and four carbides and nitrides that we checked for their high values were 4 to 9 times too high."}, "notes": ["The conductivity is a mean over directions, for the perfect lattice as it is at 0 K, whether or not that survives to this temperature.", "The force constants were fitted to the forces in 98 randomly displaced supercells, without the long-range forces of Born charges, which need a gap.", "The forces are those of the ferrimagnetic state that was calculated, at 0 K. Heat that the spins carry is left out, and so is their scattering of phonons. That scattering would lower the lattice's part, above all where the spins are disordered.", "In r²SCAN the crystal has no gap, or one of under 0.1 eV. Heat that electrons carry, which is most of a good metal's, is left out, and so is their scattering of phonons. In our test, InAs, InSb and black phosphorus, whose calculated gaps are under 0.1 eV, came within 13% of their measured conductivities. Cu, TiC and θ-TaN came within 15% of the lattice's part in published calculations that have that scattering, but W was 4 times as high. Al was about 2 to 3.5 times as high as published even without it. TiN, HfN, TaC and NbC, which were checked for their high values, were 4 to 9 times as high as published lattice parts.", "The strongest bonds set the cubic forces' share, which says little of a loosely held atom.", "The carriers' medians are weighted by the heat that each mode carries, and that of the free path needn't be the product of the other two. These medians follow whichever modes still carry the heat, so more scattering can raise them.", "Branches are counted from the lowest at each wavevector.", "The phonons' mesh has 630 wavevectors, and a listed mode's share of the heat is that of all its equivalent wavevectors together. The modes nearest Γ also stand for the longer waves that the mesh misses, so their shares, and those of the lowest frequencies, depend on the mesh.", "Tunnelling between branches is in the conductivity, and is left out of the shares of the heat and of the medians. Tunnelling isn't calculated again for any figure in grains, with one isotope or without four-phonon scattering.", "The grains' walls are taken to scatter every phonon.", "The heat capacity and the diffusivity too are the vibrations' alone.", "The supercells' electrons are smeared by 0.2 eV, which weakens any anomaly that comes from the Fermi surface.", "Wavevectors q are in the reciprocal axes of the conventional cell.", "The remaining notes are on the crystal's structure and ground state.", "r²SCAN can give a metal moments that are too large, or that the real one lacks, and can choose the wrong order.", "r²SCAN's large moments on Mn made several metals' volumes over 5% too large in our tests."], "caution": "The crystal's structure or ground state is in some doubt; see the notes after the results.", "values": {"conductivity_W_per_m_K": 3.8, "conductivity_by_axis_W_per_m_K": {"a": 4.1, "b": 3.4, "c": 3.8}, "isotopically_pure_conductivity_W_per_m_K": 3.8, "conductivity_in_100_nm_grains_W_per_m_K": 3.1, "lattice_thermal_diffusivity_mm2_per_s": 1.4, "isochoric_heat_capacity_MJ_per_m3_K": 2.68, "heat_carriers": {"median_free_path_nm": 11, "median_speed_km_per_s": 2.3, "median_lifetime_ps": 4.3, "percent_of_heat_capacity_that_carries_half_the_heat": 1.9}, "frequency_below_which_heat_is_carried_cm-1": {"50%": 68, "90%": 183}, "percent_of_heat_by_frequency_cm-1": {"0 to 25": 13, "25 to 50": 24, "50 to 75": 19, "75 to 100": 14, "100 to 125": 6, "125 to 150": 6, "150 to 175": 6, "175 to 200": 6, "200 to 225": 3, "over 225": 3}, "percent_of_heat_by_branch": {"1": 17, "2": 21, "3": 18, "4": 10, "5": 2, "6": 1, "7 to 42": 30}, "modes_that_carry_the_most_heat": [{"branch": 3, "at": "q = (0, 1/5, 0)", "equivalent_wavevectors": 2, "frequency_cm-1": 22, "speed_km_per_s": 4.0, "lifetime_ps": 51, "percent_of_heat": 2.2}, {"branch": 3, "at": "q = (1/7, 0, 0)", "equivalent_wavevectors": 2, "frequency_cm-1": 35, "speed_km_per_s": 4.5, "lifetime_ps": 24, "percent_of_heat": 2.0}, {"branch": 3, "at": "q = (1/7, 1/5, 1/9)", "equivalent_wavevectors": 8, "frequency_cm-1": 50, "speed_km_per_s": 4.2, "lifetime_ps": 8.7, "percent_of_heat": 1.8}, {"branch": 2, "at": "q = (0, 0, 1/9)", "equivalent_wavevectors": 2, "frequency_cm-1": 19, "speed_km_per_s": 2.8, "lifetime_ps": 60, "percent_of_heat": 1.7}, {"branch": 1, "at": "q = (0, 1/5, 0)", "equivalent_wavevectors": 2, "frequency_cm-1": 15, "speed_km_per_s": 2.7, "lifetime_ps": 90, "percent_of_heat": 1.7}, {"branch": 3, "at": "q = (1/7, 1/5, 0)", "equivalent_wavevectors": 4, "frequency_cm-1": 44, "speed_km_per_s": 4.6, "lifetime_ps": 12, "percent_of_heat": 1.6}, {"branch": 2, "at": "q = (1/7, 1/5, 0)", "equivalent_wavevectors": 4, "frequency_cm-1": 26, "speed_km_per_s": 2.7, "lifetime_ps": 33, "percent_of_heat": 1.6}, {"branch": 1, "at": "q = (0, 0, 1/9)", "equivalent_wavevectors": 2, "frequency_cm-1": 19, "speed_km_per_s": 2.7, "lifetime_ps": 59, "percent_of_heat": 1.6}], "heat_capacity_weighted_anharmonic_linewidth_percent_of_frequency": 1.8, "cubic_forces_at_classical_thermal_displacements_percent_of_harmonic": 18, "four_phonon_percent_of_heat_carrying_phonons_scattering": 6, "tunnelling_percent_of_conductivity": 11}, "structure": {"cell": {"a": 6.263, "b": 12.102, "c": 5.381}, "sites": [["Mn", "4a", 0, 0, 0.25], ["Mn", "8g", 0, 0.2314, 0.25], ["Mn", "8j", 0.1833, 0.4038, 0], ["Ge", "8j", 0.2244, 0.6185, 0]], "relaxed_in": "r²SCAN", "starting_structure": "a calculated one from the Materials Project"}, "ground_state": {"method": "r²SCAN", "program": "dft", "energy_above_hull_meV_per_atom": 0, "magnetic_order": "ferrimagnetic"}, "notes_on_the_results": {"notes": ["The conductivity would be 6% higher without four-phonon scattering, and 1% lower in the relaxation-time approximation.", "Our own correction for the longest sound waves, which phono3py's mesh samples poorly, gives 9% of the conductivity.", "A separate calculation of its harmonic spectrum, by frozen waves, found no imaginary mode at its own wavevectors.", "The remaining notes are on the crystal's structure and ground state.", "Learned potentials relaxed some other structures of this formula and put them higher, and DFT didn't calculate them, so one may still be lower."]}, "run_times": {"this_property": ["Drawing of randomly displaced supercells: 2 s on 4 vCPUs (AMD EPYC).", "r²SCAN single point, 104 runs (spin-polarised): from 59 s (42 atoms, 32 k-points) to 5.3 min (70 atoms, 30 k-points) on 16 vCPUs, summing to 4.5 h.", "phono3py and FourPhonon, phonon Boltzmann transport with three-phonon scattering and randomly sampled four-phonon processes, after a fit of force constants to given forces (14 atoms, 630 three-phonon q-points): 5.5 min on 16 vCPUs (AMD EPYC).", "Together these used 73 vCPU-hours."]}}